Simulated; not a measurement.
{"formula": "Mo12P7", "space_group": "P-6", "property": "relaxed structure and formation energy", "method": {"name": "r²SCAN", "program": "dft", "known_error": "On compounds other than oxides and halides in our tests, it missed measured formation enthalpies by 0.06 eV per atom and volumes by 1.6% on average. Its competing phases and elements may have used any of our builds. Put on one zero, their energies agreed within 0.13 meV per atom in nine of ten, but about one magnetic run in fifty ended in another state."}, "notes": ["A learned potential took the relaxation's first steps, and DFT finished it. No distortion of lower symmetry was looked for, except any that an order of spins or orbitals brings, so the crystal may be unstable against one.", "The hull is built from a list of measured and predicted phases of these elements, in the same method. Most of those were relaxed by a learned potential and then loosely by DFT, which in a few left the potential's cell as it was.", "In our tests the cohesive energies of 22 transition metals missed by 0.4 eV per atom on average, and a compound carries its elements' errors in proportion.", "The states at the Fermi level are averaged over about 0.1 eV.", "A label such as Mo1 counts that element's sites, in the structure's order.", "The formation energy is relative to bcc Mo and black P (measured enthalpies usually start from red P or else from white P, which lies higher).", "Our list of phases has no other structure of this formula, so none was compared."], "values": {"formation_energy_eV_per_atom": -0.441, "energy_above_hull_meV_per_atom": 83, "cohesive_energy_eV_per_atom": 5.24, "band_gap_eV": 0.0, "states_at_fermi_level_per_eV_per_atom": 0.55, "unenhanced_sommerfeld_coefficient_mJ_per_K2_per_mol_of_atoms": 1.29, "density_g_per_cm3": 8.39, "volume_Å3_per_atom": 14.25, "magnetic_order": "none", "dimensions_of_bonding": 3, "is_polar": false, "nearest_neighbours_Å": {"Mo–P": 2.4}, "neighbours": {"Mo1": "4 P (2 at 2.40, 1 at 2.45 and 1 at 2.88 Å) and 10 Mo at 2.78 to 3.21 Å", "Mo2": "5 P (2 at 2.43, 2 at 2.44 and 1 at 2.48 Å) and 10 Mo at 3.10 to 3.21 Å", "Mo3": "5 P (2 at 2.51, 2 at 2.68 and 1 at 2.83 Å) and 9 Mo at 2.78 to 3.21 Å", "Mo4": "5 P (2 at 2.41, 2 at 2.52 and 1 at 2.83 Å) and 9 Mo at 2.79 to 3.21 Å", "P1": "9 Mo (3 at 2.45 and 6 at 2.68 Å)", "P2": "8 Mo (7 at 2.41 to 2.52 and 1 at 2.88 Å)", "P3": "8 Mo (6 at 2.40 to 2.44 and 2 at 2.83 Å)"}, "lowest_mixture_of_other_formulas": [{"formula": "Mo3P", "space_group": "I-42m", "share_of_atoms": 0.526, "formation_energy_eV_per_atom": -0.357, "structure_is_from": "the Materials Project"}, {"formula": "MoP", "space_group": "P-6m2", "share_of_atoms": 0.474, "formation_energy_eV_per_atom": -0.709, "structure_is_from": "the Materials Project"}], "energy_above_that_mixture_meV_per_atom": 83}, "structure": {"cell": {"a": 9.876, "c": 3.206}, "sites": [["Mo", "3j", 0.0251, 0.2593, 0], ["Mo", "3j", 0.1286, 0.615, 0], ["Mo", "3k", 0.2298, 0.2027, 0.5], ["Mo", "3k", 0.4967, 0.1473, 0.5], ["P", "1a", 0, 0, 0], ["P", "3j", 0.4551, 0.3049, 0], ["P", "3k", 0.1776, 0.4591, 0.5]], "relaxed_in": "r²SCAN", "before_relaxation": {"source": "a guess, made by putting other elements into another crystal's structure, and relaxing or resizing it with learned potentials", "space_group": "P-6", "cell": {"a": 9.801, "c": 3.246}, "sites": [["Mo", "3j", 0.0227, 0.2702, 0], ["Mo", "3j", 0.1268, 0.624, 0], ["Mo", "3k", 0.2029, 0.1831, 0.5], ["Mo", "3k", 0.5031, 0.1489, 0.5], ["P", "1a", 0, 0, 0], ["P", "3j", 0.4435, 0.2941, 0], ["P", "3k", 0.1759, 0.4667, 0.5]]}}, "notes_on_the_results": {"notes": ["Through its 4 P, Mo1 shares edges with 8 Mo, and corners with 13 Mo (Mo–P–Mo 84 to 143°). Through their 5 P, Mo2 and Mo4 each share edges with 10 Mo, and corners with 15 Mo (Mo–P–Mo 110 to 154°). Through its 5 P, Mo3 shares edges with 12 Mo, and corners with 13 Mo (Mo–P–Mo 110 to 154°).", "No lower state came from starting with parallel or opposed spins."]}, "run_times": {"relaxation_and_ground_state": ["The learned potential PET-MAD, first guess at the structure, which DFT may not use (19 atoms): 7 s on 4 vCPUs (AMD EPYC).", "r²SCAN single point, 3 runs (19 atoms): from 21 s (192 k-points, light settings) to 48 s (63 k-points, spin-polarised) on 4 vCPUs (Intel Xeon), summing to 92 s.", "r²SCAN single point, 9 runs: from 13 s (19 atoms, 176 k-points, spin-polarised, light settings) to 1.9 min (38 atoms, 96 k-points, spin-polarised, light settings) on 16 vCPUs (Intel Xeon), summing to 5.8 min.", "r²SCAN relaxation (19 atoms, 192 k-points, 10 steps): 25 s on 16 vCPUs (Intel Xeon).", "r²SCAN single point with band energies (19 atoms, 192 k-points, bands at 127 k-points): 49 s on 16 vCPUs (Intel Xeon).", "Together these used 2.0 vCPU-hours."]}}